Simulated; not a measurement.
{"formula": "K3Bi3MnSe8", "space_group": "R-3m", "property": "electric field gradients and quadrupole couplings", "method": {"name": "r²SCAN+rVV10", "program": "dft", "known_error": "In our tests on 74 crystals, none a known magnet or with a U, 83 quadrupole couplings lay typically 10% from the measured ones, but small ones can be far off, and in four salts with nearly degenerate d orbitals Fe's Mössbauer splittings were mostly 1.6 to 3 times too large."}, "notes": ["The gradients are for atoms at rest. Vzz is the tensor's principal value of largest size. A coupling is the size of eQVzz/h, for the isotope's tabulated quadrupole moment Q (Stone, IAEA, INDC(NDS)-0833, 2021, and for Bi arXiv:2503.19488). A site's number counts its element's sites in the structure's order. The gradients are calculated with harder PAW data than usual, which can change the gradients at elements other than Bi by about a tenth.", "Spin–orbit coupling is left out, which can move the gradients at and beside Bi. In our tests it moved some heavy elements' by next to nothing, and Bi's in Bi₂Se₃ by over half.", "The remaining notes are on the crystal's structure and ground state.", "Without spin–orbit coupling, the gap in r²SCAN+rVV10 of a compound of Pb, Bi or Po can be far wider than the real one, as it is in PbTe and Bi₂Te₃.", "r²SCAN+rVV10 can choose the wrong magnetic order, or give one to a crystal that really has none."], "caution": "The crystal's structure or ground state is in some doubt; see the notes after the results.", "values": {"sites": {"K": {"Vzz_1e21_V_per_m2": -1.99, "asymmetry": 0.4, "isotope": "39K", "quadrupole_coupling_size_MHz": 2.91, "highest_NQR_line_MHz": 1.49}, "Bi": {"Vzz_1e21_V_per_m2": 4.75, "asymmetry": 0.23, "Vzz_axis": "at 22° to its shortest bond (to Se)", "isotope": "209Bi", "quadrupole_coupling_size_MHz": 48.5, "highest_NQR_line_MHz": 8.05}, "Mn": {"Vzz_1e21_V_per_m2": 0.33, "asymmetry": 0.08, "isotope": "55Mn", "quadrupole_coupling_size_MHz": 2.61, "highest_NQR_line_MHz": 0.783}, "Se1": {"Vzz_1e21_V_per_m2": 1.66, "asymmetry": 0.03}, "Se2": {"Vzz_1e21_V_per_m2": 11.7, "asymmetry": 0.05}}}, "structure": {"cell": {"a": 8.244, "c": 23.314}, "sites": [["K", "9d", 0.5, 0, 0.5], ["Bi", "9e", 0.5, 0, 0], ["Mn", "3a", 0, 0, 0], ["Se", "6c", 0, 0, 0.2604], ["Se", "18h", 0.1459, 0.8541, 0.0638]], "relaxed_in": "r²SCAN+rVV10", "starting_structure": "a calculated one from the Alexandria database"}, "ground_state": {"method": "r²SCAN+rVV10", "program": "dft", "energy_above_hull_meV_per_atom": 72, "magnetic_order": "antiferromagnetic"}, "notes_on_the_results": {"notes": ["By Löwdin's projections, Bi's p orbital along the axis of Vzz holds 0.75 electrons, and the two across it 0.76 each on average. These counts move charge from anions to cations, so they compare only between sites with like neighbours, and to about 0.03 electron. In our tests an imbalance of under 0.2 electron followed the gradient poorly.", "The gradients are those of the magnetic state, whose order, uneven filling of the orbitals or slight distortion can give a site a gradient or an asymmetry that the structure's symmetry forbids. Where it makes a site's atoms differ, the largest is given. Vzz runs from +4.52 to +4.75 at Bi. An NQR line leaves out the hyperfine field of that order, which would split it.", "The remaining notes are on the crystal's structure and ground state.", "A non-collinear magnetic order, of which none was calculated, is likely to be lower.", "The ground state's band edges weren't searched for again with spin–orbit coupling, so its gap with that may be too wide."]}, "run_times": {"this_property": ["r²SCAN+rVV10 single point with electric field gradients (30 atoms, 64 k-points, spin-polarised, 800 eV cutoff): 7.5 min on 16 vCPUs (Intel Xeon).", "r²SCAN+rVV10 single point (30 atoms, 64 k-points, spin-polarised): 94 s on 16 vCPUs (AMD EPYC).", "Together these used 2.4 vCPU-hours."]}}